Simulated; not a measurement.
{"formula": "Cr5Ge3", "space_group": "I4/mcm", "property": "lattice thermal conductivity", "of": {"temperature_K": 600}, "method": {"name": "the phonons' Boltzmann equation with three-phonon, four-phonon and isotope scattering but none by electrons or spins, and wave-like tunnelling between branches, on forces from r²SCAN", "program": "The DFT code, phono3py 4.13 and FourPhonon 1.3, with our own scripts for the force constants", "known_error": "In our test on six metals, against the lattice's part in published calculations that have the electrons' scattering, three came within 15% and three were about 2 to 4 times too high, and four carbides and nitrides that we checked for their high values were 4 to 9 times too high."}, "notes": ["The conductivity is a mean over directions, for the perfect lattice as it is at 0 K, whether or not that survives to this temperature.", "The force constants were fitted to the forces in 68 randomly displaced supercells, without the long-range forces of Born charges, which need a gap.", "In r²SCAN the crystal has no gap, or one of under 0.1 eV. Heat that electrons carry, which is most of a good metal's, is left out, and so is their scattering of phonons. In our test, InAs, InSb and black phosphorus, whose calculated gaps are under 0.1 eV, came within 13% of their measured conductivities. Cu, TiC and θ-TaN came within 15% of the lattice's part in published calculations that have that scattering, but W was 4 times as high. Al was about 2 to 3.5 times as high as published even without it. TiN, HfN, TaC and NbC, which were checked for their high values, were 4 to 9 times as high as published lattice parts.", "The strongest bonds set the cubic forces' share, which says little of a loosely held atom.", "The carriers' medians are weighted by the heat that each mode carries, and that of the free path needn't be the product of the other two. These medians follow whichever modes still carry the heat, so more scattering can raise them.", "Branches are counted from the lowest at each wavevector.", "The phonons' mesh has 450 wavevectors, and a listed mode's share of the heat is that of all its equivalent wavevectors together. The modes nearest Γ also stand for the longer waves that the mesh misses, so their shares, and those of the lowest frequencies, depend on the mesh. The four-phonon rates are sampled at random, so the lifetime and share of a mode that is scattered mostly that way can be far off.", "Tunnelling between branches is in the conductivity, and is left out of the shares of the heat and of the medians.", "The grains' walls are taken to scatter every phonon. The values by axis within one grain have the bulk crystal's tunnelling.", "An element's sites are numbered in the order in which the structure lists them.", "The heat capacity and the diffusivity too are the vibrations' alone.", "The supercells' electrons are smeared by 0.2 eV, which weakens any anomaly that comes from the Fermi surface.", "Wavevectors q are in the reciprocal axes of the conventional cell.", "The remaining notes are on the crystal's structure and ground state.", "r²SCAN can give a metal moments that are too large, or that the real one lacks, and can choose the wrong order.", "r²SCAN's large moments on Cr made several metals' volumes over 5% too large in our tests."], "caution": "Some of these results are doubtful; see the notes after them.", "values": {"conductivity_W_per_m_K": 1.5, "conductivity_by_axis_W_per_m_K": {"a": 1.7, "b": 1.7, "c": 1.1}, "isotopically_pure_conductivity_W_per_m_K": 1.5, "conductivity_in_100_nm_grains_W_per_m_K": 1.4, "conductivity_by_axis_within_one_100_nm_grain_W_per_m_K": {"a": 1.6, "b": 1.6, "c": 1.1}, "frequency_below_which_heat_is_carried_in_100_nm_grains_cm-1": {"50%": 76, "90%": 205}, "percent_of_heat_by_the_lowest_three_branches_in_100_nm_grains": 53, "lattice_thermal_diffusivity_mm2_per_s": 0.55, "isochoric_heat_capacity_MJ_per_m3_K": 2.77, "heat_carriers": {"median_free_path_nm": 3.4, "median_speed_km_per_s": 2.3, "median_lifetime_ps": 1.4, "percent_of_heat_capacity_that_carries_half_the_heat": 1.6}, "frequency_below_which_heat_is_carried_cm-1": {"50%": 69, "90%": 195}, "percent_of_heat_by_frequency_cm-1": {"0 to 25": 8, "25 to 50": 29, "50 to 75": 17, "75 to 100": 9, "100 to 125": 7, "125 to 150": 10, "150 to 175": 7, "175 to 200": 4, "200 to 225": 3, "225 to 250": 4, "over 250": 2}, "percent_of_heat_by_branch": {"1": 15, "2": 18, "3": 24, "4": 2, "5": 2, "6": 1, "7 to 48": 38}, "modes_that_carry_the_most_heat": [{"branch": 3, "at": "q = (1/5, 0, 0)", "equivalent_wavevectors": 4, "frequency_cm-1": 34, "speed_km_per_s": 5.0, "lifetime_ps": 7.9, "percent_of_heat": 5.7}, {"branch": 3, "at": "q = (1/5, 0, 1/9)", "equivalent_wavevectors": 8, "frequency_cm-1": 46, "speed_km_per_s": 4.4, "lifetime_ps": 3.2, "percent_of_heat": 3.3}, {"branch": 3, "at": "q = (1/5, 1/5, 0)", "equivalent_wavevectors": 4, "frequency_cm-1": 48, "speed_km_per_s": 4.9, "lifetime_ps": 4.9, "percent_of_heat": 3.0}, {"branch": 2, "at": "q = (1/5, 0, 0)", "equivalent_wavevectors": 4, "frequency_cm-1": 20, "speed_km_per_s": 2.8, "lifetime_ps": 13, "percent_of_heat": 2.9}, {"branch": 3, "at": "q = (1/5, 1/5, 1/9)", "equivalent_wavevectors": 8, "frequency_cm-1": 56, "speed_km_per_s": 4.4, "lifetime_ps": 2.8, "percent_of_heat": 2.5}, {"branch": 1, "at": "q = (1/5, 0, 0)", "equivalent_wavevectors": 4, "frequency_cm-1": 17, "speed_km_per_s": 2.5, "lifetime_ps": 12, "percent_of_heat": 2.0}, {"branch": 1, "at": "q = (1/5, 0, 1/9)", "equivalent_wavevectors": 8, "frequency_cm-1": 27, "speed_km_per_s": 2.6, "lifetime_ps": 5.7, "percent_of_heat": 2.0}, {"branch": 3, "at": "q = (2/5, 1/5, 0)", "equivalent_wavevectors": 8, "frequency_cm-1": 76, "speed_km_per_s": 4.6, "lifetime_ps": 2.2, "percent_of_heat": 1.9}], "heat_capacity_weighted_anharmonic_linewidth_percent_of_frequency": 6.1, "cubic_forces_at_classical_thermal_displacements_percent_of_harmonic": 28, "four_phonon_percent_of_heat_carrying_phonons_scattering": 17, "tunnelling_percent_of_conductivity": 37}, "structure": {"cell": {"a": 9.737, "c": 4.964}, "sites": [["Cr", "4b", 0, 0.5, 0.25], ["Cr", "16k", 0.0761, 0.2319, 0], ["Ge", "4a", 0, 0, 0.25], ["Ge", "8h", 0.1668, 0.6668, 0]], "relaxed_in": "r²SCAN", "starting_structure": "a calculated one from the Materials Project"}, "ground_state": {"method": "r²SCAN", "program": "dft", "energy_above_hull_meV_per_atom": 0, "magnetic_order": "antiferromagnetic"}, "notes_on_the_results": {"notes": ["The forces are those of the antiferromagnetic state that was calculated, at 0 K. Its spins then have less symmetry than the crystal, so the fit averages the force constants over their domains, and misses the harmonic forces by 8.7%. Heat that the spins carry is left out, and so is their scattering of phonons. That scattering would lower the lattice's part, above all where the spins are disordered.", "The conductivity would be 15% higher without four-phonon scattering, and 1% lower in the relaxation-time approximation.", "Our own correction for the longest sound waves, which phono3py's mesh samples poorly, gives 7% of the conductivity.", "Tunnelling isn't calculated again for the mean values without four-phonon scattering, with one isotope of each element and in grains, but is held at 0.57 W/(m K).", "By the fitted force constants, the lowest optical mode at Γ is 95 cm⁻¹, moving the atoms mostly along c, with 50% of its kinetic energy on Ge (34% on Ge2 and 17% on Ge1) and 50% on Cr (49% on Cr2); and the lowest mode of the waves that double the cell, at q = (1/2, 1/2, 0), is 53 cm⁻¹, moving the atoms mostly along c, with 57% of its kinetic energy on Cr (40% on Cr2 and 17% on Cr1) and 43% on Ge (42% on Ge2).", "At 600 K its phonons are strongly damped. Heat then also shifts their frequencies, which is left out, and can change the value by a third or more.", "A separate calculation of its harmonic spectrum, by frozen waves, found no imaginary mode at its own wavevectors.", "The remaining notes are on the crystal's structure and ground state.", "In its magnetic order, a distortion shifts atoms by up to 0.08 Å, which is averaged out in the structure that is given."]}, "run_times": {"this_property": ["Drawing of randomly displaced supercells: 2 s on 4 vCPUs (Intel Xeon).", "r²SCAN single point, 72 runs (spin-polarised): from 80 s (48 atoms, 30 k-points) to 5.2 min (80 atoms, 48 k-points) on 16 vCPUs (AMD EPYC), summing to 3.3 h.", "phono3py and FourPhonon, phonon Boltzmann transport with three-phonon scattering and randomly sampled four-phonon processes, after a fit of force constants to given forces (16 atoms, 450 three-phonon q-points): 2.1 min on 16 vCPUs (AMD EPYC).", "Together these used 53 vCPU-hours."]}}